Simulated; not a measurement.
{"formula": "InGaAs2", "space_group": "I-42d", "property": "core-level shift in X-ray photoemission", "of": {"line": "As 3d", "reference": "arsenic, in space group 166"}, "method": {"name": "r²SCAN without spin–orbit coupling, with a core electron taken out of one atom in a supercell of 64 atoms, and the valence electrons relaxed (ΔSCF). Our own script subtracts the reference crystal's result", "program": "VASP 6.6.1, with our DFT code and pydefect 0.10.1 for a charged supercell's images", "known_error": "In our tests on 31 lines of mostly covalent crystals with a gap and no oxygen or halogen, it missed the measured shifts by 0.3 eV on average, usually too high, and by about 0.9 in diamond, AlN and ZnS, while in ionic oxides most shifts were about 1 eV too high."}, "notes": ["The hole leaves the supercell charged. The screening part includes a correction of +0.14 eV for its periodic images, with the electrons' permittivity of 12.2 to 12.3 that our DFT code gives in r²SCAN.", "Counted from the valence band's top, as the known error's measurements of such crystals are too, a shift tells as much of that top as of the atom's charge. Counted from the Fermi level, as most spectra are, the line would lie higher by up to that top's real distance from the conduction band. The top is r²SCAN's, whose error differs between kinds of state, so a small shift between two crystals with unlike tops may be the functional's.", "A positive shift is a higher binding energy than the reference's. The initial-state part is from the level's depth in the ground state, and the screening part is positive where the hole is screened less well than in the reference. Satellites, vibrations and surfaces are left out.", "The level's depth is from the crystal's own cell, and the screening part from two runs of the supercell with the same settings, with the hole and without. There the hole's atom is a species of its own, and the others may have softer PAW files.", "The reference was calculated at its measured structure.", "The remaining notes are on the crystal's structure and ground state.", "Only estimates put some other structures of this formula higher, so one may still be lower. They rest partly on a stored DFT result in VASP's r²SCAN+rVV10, shifted by a fit to the scale of our DFT code's r²SCAN+rVV10, and partly on a structure that a learned potential relaxed, and DFT didn't."], "caution": "Some of these results are doubtful; see the notes after them.", "values": {"binding_energy_from_the_valence_band_top_eV": 40.31, "binding_energy_shift_eV": -1.39, "initial_state_part_eV": -1.61, "screening_part_eV": 0.22, "counted_from": "the valence band's top", "reference_counted_from": "the Fermi level"}, "structure": {"cell": {"a": 5.875, "c": 11.654}, "sites": [["In", "4a", 0, 0, 0], ["Ga", "4b", 0, 0, 0.5], ["As", "8d", 0.2757, 0.25, 0.125]], "relaxed_in": "r²SCAN+rVV10", "starting_structure": "a calculated one from the Alexandria database"}, "ground_state": {"method": "r²SCAN+rVV10", "program": "our DFT code", "energy_above_hull_meV_per_atom": 8, "magnetic_order": "none"}, "notes_on_the_results": {"notes": ["In the supercell of the reference, arsenic, the hole raises the Fermi level by 0.2 eV, so these energies may all be too low by up to that much.", "The remaining notes are on the crystal's structure and ground state.", "At its size, the gap in r²SCAN+rVV10 is typically 20 to 40% too narrow, by our tests, and can be under half the real one."]}, "run_times": {"this_property": ["Our DFT code, r²SCAN DFPT permittivity and Born charges with their ground state (8 atoms, 144 k-points, further k-points of its own for the field's response): 78 s on 16 vCPUs (AMD EPYC).", "pydefect, image-charge correction: 2 s on 4 vCPUs (AMD EPYC).", "Its runs, timed or not, include those on its reference."]}}